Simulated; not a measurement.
{"formula": "LaSe", "space_group": "Fm-3m", "property": "relaxed structure and ground state", "method": {"name": "PBE", "program": "dft", "in_general": "The crystal is relaxed with density functional theory in a plane-wave PAW code, using PBE, a GGA functional, with spin. DFT starts from a learned potential's guess (PET-MAD or PET-OMat) where that lies near the starting structure, and from the starting structure too where the guess goes far. A few collinear magnetic orders are tried wherever a moment survives, and the relaxation keeps the starting symmetry unless such an order lowers it. All this is at 0 K, for perfectly ordered crystals, without zero-point energy, spin–orbit coupling, a Hubbard U or long-range dispersion forces."}, "structure": {"cell": {"a": 6.106}, "sites": [["La", "4a", 0, 0, 0], ["Se", "4b", 0.5, 0.5, 0.5]], "relaxed_in": "PBE", "starting_structure": "a measured one from the Crystallography Open Database", "before_relaxation": {"space_group": "Fm-3m", "cell": {"a": 6.044}, "sites": [["La", "4a", 0, 0, 0], ["Se", "4b", 0.5, 0.5, 0.5]]}}, "values": {"volume_Å3_per_atom": 28.45, "density_g_per_cm3": 6.36, "formation_energy_eV_per_atom": -1.992, "band_gap_eV": 0.0, "magnetic_order": "none"}, "measured": ["Measured at an unlisted temperature: a = 6.044 Å (Inorganic Materials (USSR) 5, 217, 1969; COD 1539378). The relaxed volume is 3.1% larger."], "notes_on_the_results": {"notes": ["Relaxed LaSe: space group Fm-3m, 2 atoms in the primitive cell, 28.45 Å³ per atom, 6.36 g/cm³", "Neighbours: La has 6 Se at 3.05 Å [LaSe₆ octahedron]. Se has 6 La at 3.05 Å.", "Formation energy: −1.992 eV per atom, from double hcp La (space group P6_3/mmc) and trigonal Se (space group P3_121).", "Magnetism: no moments. No lower state came from starting with parallel spins.", "Band gap (PBE): none, so it is a metal. The density of states at the Fermi level, averaged over about 0.1 eV, is 0.68 per eV per atom."]}, "run_times": {"this_calculation": ["PBE single point, 4 runs (2 atoms): from 1 s (6×6×6 k-mesh, spin-polarised) to 3 s (1,024 k-points, spin-polarised, light settings) on 4 vCPUs, summing to 7 s.", "PBE relaxation, 2 runs (2 atoms): 6 s (12×12×12 k-mesh, 4 steps) and 10 s (16×16×16 k-mesh, 3 steps) on 4 vCPUs (Intel Xeon).", "PBE single point with band energies (2 atoms, 9×9×9 k-mesh, bands at 132 k-points): 3 s on 4 vCPUs (Intel Xeon).", "Together these used 1.7 vCPU-minutes."]}}